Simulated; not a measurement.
{"formula": "Fr2CrF5", "space_group": "P4/mmm", "property": "orbital make-up of the electronic states", "method": {"name": "r²SCAN+U (U = 1 eV on Cr), with Löwdin's projections of the states", "program": "our DFT code", "known_error": "In our tests on eleven compounds of Cr to Ni, VASP's U, which acts on other orbitals than our DFT code's, gave the d states 1 to 9 points more of the valence edge, in one made the lowest empty state another band's, and moved the d states' centre up by up to 0.4 eV and the anion's p down by up to 0.6 in the five where those were compared, while another choice of orbitals often changes a share by 10 to 60% of itself."}, "notes": ["Our DFT code projects the states on free atoms' orbitals, made orthogonal by Löwdin's method, and our own script averages over energy, so counts and shares are approximate.", "A shell's centre is the mean energy of the middle 80% of its filled states, over all its element's atoms, and its marks are the means around their 10% and 90% points. Its count includes its share of the bonds, so a formally empty shell has one too.", "What a shell has below the lowest energy that is counted, as in the 2s bands of N, O and F, is left out, so its count can be short.", "Energies are from the valence-band top, and states are counted down to −12 eV. A shell may have gaps between its marks, so its centre is a mean and needn't be a level. Weight in a distant band can pull a mark far out, and the centre too.", "The U lowers the filled states of the shell that it acts on and raises the empty ones, so these figures depend on its size.", "The shares of the highest filled and the lowest empty state are means over any states that are degenerate with them. Those within 0.3 eV can differ, since a flatter band nearby can outweigh that state.", "The rest of the states lies in shells that aren't named, such as most elements' outer s, or in no orbital, as between the atoms. Most metals' empty p shells aren't projected on, so their neighbours' counts and shares take in part of that weight.", "The values leave out spin–orbit coupling.", "The remaining notes are on the crystal's structure and ground state.", "Nearly all the compounds of Fr from which the hull is built are copies of like elements' compounds, so a missing competing phase is likelier than usual.", "In our tests on five chlorides and bromides, the gap in r²SCAN with a U was up to 1.5 eV too narrow. We have tested no fluoride, whose gap may be several eV too narrow.", "r²SCAN+U can choose the wrong magnetic order, or give one to a crystal that really has none."], "structure": {"cell": {"a": 6.78, "c": 3.983}, "sites": [["Fr", "2e", 0, 0.5, 0.5], ["Cr", "1a", 0, 0, 0], ["F", "1b", 0, 0, 0.5], ["F", "4j", 0.1984, 0.1984, 0]], "relaxed_in": "r²SCAN+U (U = 1 eV on Cr)", "starting_structure": "a guess, made by putting other elements into another crystal's structure, with its cell estimated from like compounds, by learned potentials and a fit to DFT's volumes"}, "values": {"filled_shells": {"Cr 3d": {"electrons_per_atom": 3.9, "centre_eV": -2.14, "lower_mark_eV": -5.2, "upper_mark_eV": -0.1}, "F 2p": {"electrons_per_atom": 5.7, "centre_eV": -3.34, "lower_mark_eV": -5.3, "upper_mark_eV": -2.2}}, "shares_within_0.3_eV_of_the_valence_band_top_percent": {"Cr 3d": 64, "F 2p": 31, "the rest": 4}, "shares_within_0.3_eV_of_the_conduction_band_bottom_percent": {"Cr 3d": 81, "F 2p": 10, "the rest": 10}, "shares_of_the_highest_filled_state_percent": {"Cr 3d": 62, "F 2p": 34, "the rest": 4}, "shares_of_the_lowest_empty_state_percent": {"Cr 3d": 82, "F 2p": 7, "the rest": 11}}, "ground_state": {"method": "r²SCAN+U", "program": "our DFT code", "energy_above_hull_meV_per_atom": 0, "magnetic_order": "antiferromagnetic"}, "run_times": {"this_property": ["Our DFT code, r²SCAN+U single point with density of states (16 atoms, 4×4×4 k-mesh, 9×9×9 k-mesh for the density of states, spin-polarised): 65 s on 16 vCPUs (Intel Xeon)."]}}